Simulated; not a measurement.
{"formula": "MoTe2", "space_group": "R3m", "property": "point defect", "of": {"defect": "O on Te's site", "site": ["Te", "3a", 0, 0, 0.2494]}, "method": {"name": "HSE06 supercell at one k-point, with the atoms held where r²SCAN+rVV10 left them after a search in PBEsol, and corrected for its size", "program": "VASP 6.6.1, with our DFT code for the band gap and the permittivities, and pydefect 0.10.1 for the correction", "known_error": "This sort of defect wasn't checked systematically, but donors' levels deeper than 0.1 eV were 0.3 eV from measured ones on average, and anion vacancies' 0.5 eV."}, "notes": ["Charges from +2 to −2 were calculated, in a supercell of 48 atoms whose images lie 10.8 Å apart. There, at one mean-value k-point, away from Γ, VASP relaxed 13 defect structures with PBEsol, and then, with r²SCAN+rVV10, the best at each charge that the defect held. A relaxation stops, often at its first step in the second functional, once it is predicted to gain under 4 meV more in the first or 8 meV in the second, and that gain is counted. One that runs out of steps may have up to 50 meV left. The size correction (after Kumagai and Oba) uses a static permittivity of 9 to 20 by axis. Of two sites it is on the one that is lowest at a charge of 0, by 0.02 eV in PBEsol. Its other charges were started only there, and on another site its levels may differ.", "An electron that might trap itself beside it wasn't sought. Only the nearest neighbours are listed, so longer bonds may be left out.", "The remaining notes are on the crystal's structure and ground state.", "Without spin–orbit coupling, a narrow gap in r²SCAN+rVV10 of a compound of Sb, Te, Hg or Tl can be too wide as well as too narrow."], "caution": "Some of these results are doubtful; see the notes after them.", "values": {"host_band_gap_eV": 1.25, "stable_charges": [0], "further_charges_may_be_stable": true, "transition_levels": []}, "structure": {"cell": {"a": 3.546, "c": 21.336}, "sites": [["Mo", "3a", 0, 0, 0], ["Te", "3a", 0, 0, 0.2494], ["Te", "3a", 0, 0, 0.4174]], "relaxed_in": "r²SCAN+rVV10", "starting_structure": "a calculated one from the Alexandria database"}, "ground_state": {"method": "r²SCAN+rVV10", "program": "our DFT code", "energy_above_hull_meV_per_atom": 0, "magnetic_order": "none"}, "notes_on_the_results": {"notes": ["VASP then ran HSE06 on two of the defect's structures and on the perfect cell, with the atoms held. Those are the states that were stable in r²SCAN or might become so, and the hybrid hasn't tested any other charge. The valence-band top is the perfect cell's highest level, moved by r²SCAN's step from its k-point to the true top, and the gap of 1.2 eV is HSE06's by our DFT code. These values leave out spin–orbit coupling, which narrows the ground state's gap by 0.02 eV.", "A charge of −1 isn't counted, since its last carriers may belong to the host, and stay near the defect only in so small a cell. But it may be a real state of the defect.", "As the Fermi level rises through the gap, the defect's charge seems to go from 0 to −1. (0/−1) isn't settled, and came out 0.97 eV above the valence-band top and 0.28 eV below the conduction-band bottom. No positive state was found to be stable in the gap.", "Counting from the valence-band top, the study from r²SCAN+rVV10's energies, in the same gap, has no level in the gap.", "At a charge of 0, it has 3 Mo at 2.06 Å, where Te had 3 Mo at 2.72 Å, and lies 0.9 Å off the site. At a charge of −1, with one unpaired electron and 43% of the atoms' spin on one Mo, it has 3 Mo at 2.05 Å, where Te had 3 Mo at 2.72 Å, and lies 0.9 Å off the site."]}, "run_times": {"this_property": ["Our DFT code, r²SCAN single point, 2 runs (3 atoms): 6 s (196 k-points) and 7 s (578 k-points) on 4 vCPUs (AMD EPYC).", "Our DFT code, r²SCAN single point with band energies, 3 runs (3 atoms): from 7 s (196 k-points, bands at 95 k-points) to 7 s (256 k-points, bands at 4 k-points) on 4 vCPUs (AMD EPYC), summing to 21 s.", "Our DFT code, HSE06 single point with band energies (3 atoms, 256 k-points, bands at 4 k-points): 49 s on 16 vCPUs (AMD EPYC).", "Our DFT code, r²SCAN DFPT Γ-point phonons, permittivity and Born charges with their ground state (3 atoms, 338 k-points, further k-points of its own for the field's response): 42 s on 4 vCPUs (AMD EPYC).", "pydefect, finite-size charge corrections, 13 runs: 2 to 3 s each on 4 vCPUs, summing to 29 s.", "Its runs, timed or not, include those on the perfect crystal, and the semilocal search for the defect's structures."]}}